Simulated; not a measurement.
{"formula": "ScNiGa2", "space_group": "Cmcm", "property": "electron–phonon coupling and superconductivity", "method": {"name": "Harmonic phonons and their coupling to the electrons by linear response in r²SCAN, without spin–orbit coupling, and then the isotropic Eliashberg equations, with an assumed μ* of 0.13, the conventional value (arXiv:cond-mat/9604124), which we take at the phonons' root mean square energy", "program": "dft", "known_error": "In our tests on 39 superconductors it gave 0.3 to 5.5 times the measured transition temperature, and typically 1.3 times, on 20 its λ was typically 1.5 times the value inferred from experiment, and a few metals that hardly superconduct, or don't, got transitions of up to 12 K."}, "notes": ["The mesh of phonons stands for a supercell 11 Å wide. The electrons' smearing of 0.4 eV, with which the phonons were calculated, can hide a weak charge-density wave. For the sums over the Fermi surface, the phonons and their coupling were interpolated onto a much denser mesh.", "With an eighth of the points on the mesh for the Fermi surface, λ comes out within 1%. The full mesh's density of states is within 3% of the converged one. The phonons' own mesh wasn't refined. At q = (0, 0, 0.5), q = (0, 1, 0.5) and q = (0.5, 0.5, 0) in the reciprocal axes of the cell that is given, where a distortion would double the primitive cell, the phonons are merely interpolated, so an instability there could be missed.", "A transition temperature of zero means that none was found down to 0.1 K."], "values": {"electron_phonon_coupling_lambda": 0.28, "lambda_by_the_element_that_moves": {"Sc": 0.06, "Ni": 0.07, "Ga": 0.15}, "three_lowest_branches_share_of_lambda_percent": 24, "most_strongly_coupled_share_of_the_zone_that_gives_half_of_lambda_percent": 43, "superconducting_temperature_K": 0.0, "superconducting_temperature_at_other_mu_star_K": {"0.10": 0, "0.16": 0}, "superconducting_temperature_anisotropic_K": 0.0, "sommerfeld_coefficient_with_phonon_enhancement_mJ_per_K2_per_mol_of_formula_units": 4.6, "states_of_both_spins_at_fermi_level_per_eV_per_atom": 0.38, "plasma_energy_eV": 4.1, "root_mean_square_fermi_speed_1e6_m_per_s": 0.51, "coupling_weighted_logarithmic_mean_phonon_energy_meV": 18, "coupling_weighted_root_mean_square_phonon_energy_meV": 21, "lambda_times_mean_square_phonon_energy_meV2": 120, "phonon_energy_below_which_half_of_lambda_lies_meV": 18, "highest_phonon_energy_meV": 34}, "structure": {"cell": {"a": 4.007, "b": 9.518, "c": 6.415}, "sites": [["Sc", "4c", 0, 0.0749, 0.25], ["Ni", "4c", 0, 0.7931, 0.25], ["Ga", "8f", 0, 0.3619, 0.0504]], "relaxed_in": "r²SCAN", "starting_structure": "a measured one from the Crystallography Open Database"}, "ground_state": {"method": "r²SCAN", "program": "dft", "energy_above_hull_meV_per_atom": 0, "magnetic_order": "none"}, "run_times": {"this_property": ["r²SCAN single point, 2 runs (8 atoms): 3 s (72 k-points) and 36 s (800 k-points) on 4 vCPUs.", "r²SCAN relaxation (8 atoms, 288 k-points, 4 steps): 19 s on 4 vCPUs (Intel Xeon 6975P-C).", "r²SCAN DFPT electron–phonon coupling with its ground state, Boltzmann resistivity and Eliashberg equations (8 atoms, 324 k-points, 12-point q-mesh, 6,144-point fine k- and q-mesh): 41 min on 60 vCPUs (Intel Xeon).", "Together these used 41 vCPU-hours."]}}